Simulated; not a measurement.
{"formula": "Li3MnO4", "space_group": "Pmn2_1", "property": "lattice thermal conductivity", "of": {"temperature_K": 600}, "method": {"name": "the phonons' Boltzmann equation with three-phonon, four-phonon and isotope scattering but none by spins, and wave-like tunnelling between branches, on forces from r²SCAN+U", "program": "The DFT code, phono3py 4.13 and FourPhonon 1.3, with our own scripts for the force constants", "known_error": "In our test of r²SCAN near 300 K on 44 crystals that are bonded in three dimensions, it lay typically 13% above single crystals' measured values and 50% above polycrystals', and one in ten was off by a factor of 2. None of those was a metal or a magnet, or held hydrogen."}, "notes": ["The crystal is taken as perfectly ordered, and any mixing of its elements on one kind of site, as in a solid solution, would usually lower the conductivity, and greatly if their masses differ widely.", "The conductivity is a mean over directions, for the perfect lattice as it is at 0 K, whether or not that survives to this temperature.", "The force constants were fitted to the forces in 86 randomly displaced supercells, with Born charges found by perturbation theory with PBEsol+U, on the crystal as relaxed in that, with a U of 3.9 eV on Mn.", "The forces are those of the ferromagnetic state that was calculated, at 0 K. Heat that the spins carry is left out, and so is their scattering of phonons. That scattering would lower the lattice's part, above all where the spins are disordered. In our test at 300 K, MnF₂, MnO and MnTe, and NiO and Fe₂O₃ with a U, came out at 0.7 to 1.4 times their measured conductivities, but Cr₂O₃ at 3.4 times.", "The strongest bonds set the cubic forces' share, which says little of a loosely held atom.", "The carriers' medians are weighted by the heat that each mode carries, and that of the free path needn't be the product of the other two. These medians follow whichever modes still carry the heat, so more scattering can raise them.", "Branches are counted from the lowest at each wavevector.", "The phonons' mesh has 441 wavevectors, and a listed mode's share of the heat is that of all its equivalent wavevectors together. The modes nearest Γ also stand for the longer waves that the mesh misses, so their shares, and those of the lowest frequencies, depend on the mesh.", "Tunnelling between branches is in the conductivity, and is left out of the shares of the heat and of the medians.", "An element's sites are numbered in the order in which the structure lists them.", "The heat capacity and the diffusivity too are the vibrations' alone.", "Wavevectors q are in the reciprocal axes of the conventional cell.", "The remaining notes are on the crystal's structure and ground state.", "In our tests on oxides, the gap in r²SCAN with a U missed measured ones by 0.5 eV on average, and was about as often too wide as too narrow.", "r²SCAN+U can choose the wrong magnetic order, or give one to a crystal that really has none."], "caution": "The crystal's structure or ground state is in some doubt; see the notes after the results.", "values": {"conductivity_W_per_m_K": 6.8, "conductivity_by_axis_W_per_m_K": {"a": 6.7, "b": 5.4, "c": 8.2}, "isotopically_pure_conductivity_W_per_m_K": 6.8, "conductivity_in_100_nm_grains_W_per_m_K": 5.5, "conductivity_by_axis_within_one_100_nm_grain_W_per_m_K": {"a": 5.5, "b": 4.2, "c": 6.7}, "frequency_below_which_heat_is_carried_in_100_nm_grains_cm-1": {"50%": 101, "90%": 281}, "percent_of_heat_by_the_lowest_three_branches_in_100_nm_grains": 66, "lattice_thermal_diffusivity_mm2_per_s": 1.9, "isochoric_heat_capacity_MJ_per_m3_K": 3.64, "heat_carriers": {"median_free_path_nm": 18, "median_speed_km_per_s": 3.3, "median_lifetime_ps": 5.3, "percent_of_heat_capacity_that_carries_half_the_heat": 1.6}, "frequency_below_which_heat_is_carried_cm-1": {"50%": 88, "90%": 243}, "percent_of_heat_by_frequency_cm-1": {"0 to 50": 21, "50 to 100": 37, "100 to 150": 21, "150 to 200": 6, "200 to 250": 6, "250 to 300": 3, "300 to 350": 3, "over 350": 3}, "percent_of_heat_by_branch": {"1": 28, "2": 27, "3": 18, "4": 4, "5": 3, "6": 1, "7 to 48": 19}, "modes_that_carry_the_most_heat": [{"branch": 3, "at": "q = (1/7, 1/7, 1/9)", "equivalent_wavevectors": 8, "frequency_cm-1": 88, "speed_km_per_s": 5.8, "lifetime_ps": 5.3, "percent_of_heat": 1.9}, {"branch": 2, "at": "q = (0, 0, 1/9)", "equivalent_wavevectors": 2, "frequency_cm-1": 27, "speed_km_per_s": 3.6, "lifetime_ps": 40, "percent_of_heat": 1.7}, {"branch": 1, "at": "q = (0, 1/7, 0)", "equivalent_wavevectors": 2, "frequency_cm-1": 30, "speed_km_per_s": 3.3, "lifetime_ps": 38, "percent_of_heat": 1.7}, {"branch": 3, "at": "q = (0, 1/7, 1/9)", "equivalent_wavevectors": 4, "frequency_cm-1": 72, "speed_km_per_s": 6.0, "lifetime_ps": 7.4, "percent_of_heat": 1.6}, {"branch": 3, "at": "q = (1/7, 0, 1/9)", "equivalent_wavevectors": 4, "frequency_cm-1": 68, "speed_km_per_s": 6.2, "lifetime_ps": 7.5, "percent_of_heat": 1.6}, {"branch": 2, "at": "q = (0, 1/7, 1/9)", "equivalent_wavevectors": 4, "frequency_cm-1": 41, "speed_km_per_s": 3.5, "lifetime_ps": 22, "percent_of_heat": 1.6}, {"branch": 3, "at": "q = (0, 1/7, 0)", "equivalent_wavevectors": 2, "frequency_cm-1": 57, "speed_km_per_s": 6.2, "lifetime_ps": 10, "percent_of_heat": 1.6}, {"branch": 2, "at": "q = (1/7, 0, 0)", "equivalent_wavevectors": 2, "frequency_cm-1": 31, "speed_km_per_s": 4.0, "lifetime_ps": 29, "percent_of_heat": 1.5}], "heat_capacity_weighted_anharmonic_linewidth_percent_of_frequency": 4.0, "that_linewidth_without_four_phonon_scattering_percent": 1.9, "cubic_forces_at_classical_thermal_displacements_percent_of_harmonic": 28, "four_phonon_percent_of_heat_carrying_phonons_scattering": 15, "tunnelling_percent_of_conductivity": 10}, "structure": {"cell": {"a": 6.254, "b": 5.373, "c": 4.915}, "sites": [["Li", "2a", 0, 0.162, 0], ["Li", "4b", 0.2476, 0.3296, 0.4992], ["Mn", "2a", 0, 0.8282, 0.4915], ["O", "2a", 0, 0.1277, 0.5982], ["O", "2a", 0, 0.8239, 0.1471], ["O", "4b", 0.223, 0.6795, 0.6006]], "relaxed_in": "r²SCAN+U (U = 1.7 eV on Mn)", "starting_structure": "a calculated one from the Materials Cloud three-dimensional crystals database, as copied in the data set Massive Atomic Diversity"}, "ground_state": {"method": "r²SCAN+U", "program": "dft", "energy_above_hull_meV_per_atom": 60, "magnetic_order": "ferromagnetic", "kind_of_order_is_decided_in_this_method": false}, "notes_on_the_results": {"notes": ["The conductivity would be 18% higher without four-phonon scattering, and 1% lower in the relaxation-time approximation.", "Our own correction for the longest sound waves, which phono3py's mesh samples poorly, gives 10% of the conductivity.", "The grains' walls are taken to scatter every phonon. The conductivity in grains includes 0.65 W/(m K) of tunnelling, which was calculated again with the walls' scattering added to the modes' widths. The values by axis within one grain include tunnelling.", "Tunnelling isn't calculated again for the mean values without four-phonon scattering and with one isotope of each element, but is held at 0.65 W/(m K).", "By the fitted force constants, the lowest optical mode at Γ is 133 cm⁻¹, moving the atoms mostly along a, with 48% of its kinetic energy on Mn and 44% on O (43% on O3); and the lowest mode of the waves that double the cell, at q = (0, 1/2, 0), is 79 cm⁻¹, moving the atoms mostly along a, with 46% of its kinetic energy on O (26% on O3 and 10% on O1), 42% on Mn and 12% on Li. A mode can be low because its atoms are heavy, so these shares needn't show which atom is held most loosely.", "A separate calculation of its harmonic spectrum, by frozen waves, found no imaginary mode at its own wavevectors.", "The remaining notes are on the crystal's structure and ground state.", "The magnetic order is undecided, since the lowest states are too close to rank with confidence.", "The gap depends on the order: in r²SCAN+U and on the same k-points, another state, with opposed spins and no net moment, has a gap that is 0.32 eV wider."]}, "run_times": {"this_property": ["Drawing of randomly displaced supercells: 2 s on 4 vCPUs (Intel Xeon).", "r²SCAN+U single point, 90 runs (spin-polarised): from 10 s (48 atoms, 2×2×2 k-mesh) to 31 s (80 atoms, 12 k-points) on 16 vCPUs (AMD EPYC), summing to 25 min.", "PBEsol+U single point, 5 runs (16 atoms, spin-polarised): from 6 s (36 k-points, light settings) to 19 s (240 k-points) on 4 vCPUs (Intel Xeon), summing to 49 s.", "PBEsol+U search for the lowest filling of the orbitals, 2 runs (16 atoms, 3×3×3 k-mesh, spin-polarised, light settings): 6 s each on 4 vCPUs (Intel Xeon).", "PBEsol+U relaxation (16 atoms, 72 k-points, spin-polarised, 5 steps): 9 s on 16 vCPUs (AMD EPYC).", "PBEsol+U single point with band energies (16 atoms, 240 k-points, bands at 92 k-points, spin-polarised): 20 s on 16 vCPUs (AMD EPYC).", "PBEsol+U single point with band energies, 2 runs (16 atoms, 240 k-points, spin-polarised): 19 s (bands at 7 k-points) and 20 s (bands at 11 k-points) on 4 vCPUs (Intel Xeon).", "PBEsol+U DFPT permittivity and Born charges with their ground state (16 atoms, 96 k-points, further k-points of its own for the field's response, spin-polarised): 23 s on 16 vCPUs (AMD EPYC).", "phono3py and FourPhonon, phonon Boltzmann transport with three-phonon scattering and randomly sampled four-phonon processes, after a fit of force constants to given forces (16 atoms, 441 three-phonon q-points): 4.7 min on 16 vCPUs (AMD EPYC).", "Together these used 8.2 vCPU-hours."]}}